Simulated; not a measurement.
{"kind": "the pinning of a ferroelectric domain wall by a point defect", "material": "PbTiO₃", "phase": "the tetragonal perovskite (P4mm), whose non-polar parent is cubic", "condition": "a bulk crystal with a and b held at SrTiO₃'s measured lattice constant (doi:10.1007/s002690000103) and c relaxed, as in an epitaxial film", "wall": "180° wall on (100)", "defect": "Bi in place of Pb, with a charge of +1", "site": "at (0, 0, 0) of the non-polar parent's cell", "method": "Plane-wave PAW DFT at 0 K, with no applied field and no zero-point energy, in our DFT code, whose builds are named with the runs below. The main method is r²SCAN+rVV10, on whose forces the structures were relaxed. The periodic cell has 180 sites and two walls, and is 35 Å long. Its vectors are held at the clean cell's, midway through a step. The defect repeats every 7.8 Å along the wall, one to 65 Å², and every energy is for that area. A uniform background balances its charge, with no correction. Its images make a charged sheet, whose field can attract a wall that is more polarisable than a domain. One wall was put at 4 places, 3.9 Å apart. At each, the defect began on its own site, wherever the switching had carried that, and its diffusion wasn't searched. Deep in a domain the defect lies 11.7 Å or more from either wall. Each time DFT relaxed it, the learned potential PET-MAD then relaxed 11 shaken copies, and DFT tried the lowest other forms that it found, and those from the wall's other places, if any. A wall's stated distance leaves out any slide or lean of under a fifth of a step. At its lowest place, the host's moves and any empty site count from a clean cell whose wall lies only about there, which can shift them by 0.1 Å or more. A climbing elastic band joins each place to the next. It began on the clean wall's path, and on another too where PET-MAD found a lower one from other orders of the moving rows. The wall was held flat, so that all the rows of atoms in one plane reverse together, and PET-MAD proposed the band's steps. A wall that moves row by row meets lower barriers. The values in r²SCAN, PBEsol, LDA and HSE06 are single points on the main method's structures, which tend to agree better than separate relaxations would. In one test such points' barriers in the LDA and HSE06 changed by 15 mJ/m² with the cell's length, or about a fifth of a typical 180° wall's. Our DFT code's energies are on a shifted 3×3×1 k-mesh, where the relaxations and the images of the bands had 2×2×1, at a cutoff of 540 eV (510 in HSE06). Its search for lower electronic states was on for each of those points, which were closed shells, without spin.", "numerical_checks": "For 55 cases in AlN, GaN and ZnO, a cell of 1.5 or 2 times the area, with longer columns, changed 54 bindings by 0.012 eV on average (7% of their mean size, and 0.15 eV at most, though some under 0.04 eV rose by half or more), and one by 0.22 eV, or 46% (GaN's N vacancy with a charge of +3, which took another form in the wider cell). But the barrier through the defect, less the clean wall's, fell in 46 of the 47 that have one, on average by about 100% of its mean size, and in nine enough to change its sign. For three defects in PbTiO₃, at 2.25 times the area, those two changes were 27% and 87%. For six at HfO₂'s Pbca wall, at twice the area, they were 7% and 104%, and for a charged vacancy the second changed sign. At another of HfO₂'s (010) walls three bindings fell by 8 to 38%, most for a charged vacancy that had held the wall partway through a step. So barriers, and such bindings, hold only for the cell that is named. Other walls of fluorites, and the niobates, hadn't been compared so. In 16 cases VASP's bindings on the same structures differed by 4% on average. Three times as many shaken copies changed none of 15 defects in AlN, HfO₂ and PbTiO₃ by over 1 meV, but shakes can miss a lower form altogether. Only fluorites can have had such starts, and the method says if they did. ", "series": ["The 180° wall on (100), in PbTiO₃, a bulk crystal with a and b held at SrTiO₃'s measured lattice constant (doi:10.1007/s002690000103) and c relaxed, as in an epitaxial film, with a defect at (0, 0, 0) of the non-polar parent's cell, in a supercell of 180 sites, changing the defect"], "lab_check": "No measured barrier or binding energy was found, nor any directly measured wall energy, so those are unchecked. The check on walls' widths was missed. In the main method PbTiO₃'s 90° wall has a width 2ξ of 3.5 Å, against 10 to 15 Å imaged at room temperature (65 to 77% less), and its energy of 70 mJ/m² is 40% above an estimate from those images (both as quoted in arXiv:cond-mat/0109257). Its 180° wall on SrTiO₃'s lattice goes from −90% to +90% in 1.4 cells, against 2 to 3 (arXiv:2209.01912). BaTiO₃'s 90° wall couldn't be compared, since its unstrained tetragonal phase is unstable at 0 K. PbTiO₃'s c/a is 1.086 in the main method and 1.167 in plain r²SCAN, against 1.064 at room temperature (2 and 10% more; doi:10.1107/S2052520616005114). Fe paired with an oxygen vacancy pins walls more than Nb does, as the hardening of PZT suggests (PMC5458888).", "doubts": ["Some of these results are doubtful; see the notes after them."], "frame": "The wall lies in the xy plane, with the domain A above it and B below, and a step moves it upwards, so that B grows. From the non-polar parent, A's cations are shifted against its anions towards +x, and B's towards −x, and at a 90° wall both towards +z as well. A row is a line of atoms along x.", "meanings": "The binding energy is how far the lowest of the wall's places lies below the defect deep in the domain that it prefers. It's about zero or negative for a defect that repels the wall.", "binding_energy_eV": {"r²SCAN+rVV10": 0.012, "r²SCAN": 0.013, "PBEsol": 0.009, "LDA": 0.014, "HSE06": 0.02}, "energy_deep_in_B_less_that_deep_in_A_eV": {"r²SCAN+rVV10": 0.001, "r²SCAN": 0.001, "PBEsol": 0.001, "LDA": 0.002, "HSE06": 0.003}, "clean_wall's_barrier_eV": {"r²SCAN+rVV10": 0.335, "r²SCAN": 0.349, "PBEsol": 0.336, "LDA": 0.379, "HSE06": 0.417}, "barrier_of_the_step_through_the_defect_upwards_and_downwards_eV": {"r²SCAN+rVV10": [0.22, 0.48], "r²SCAN": [0.231, 0.493], "PBEsol": [0.22, 0.466], "LDA": [0.259, 0.492], "HSE06": [0.279, 0.574]}, "agreement": "Every method puts the defect's binding energy to the wall within 0.02 of zero. Every method puts the barrier of the step through the defect, as the mean of its two directions, less the clean wall's within 0.02 of zero.", "as_the_wall_passes": {"states": ["defect deep in A", "wall 3.9 Å below the defect", "wall 0.0 Å below the defect", "top of band 2", "wall 3.9 Å above the defect", "top of band 3", "wall 7.8 Å above the defect", "defect deep in B"], "energies_eV": {"r²SCAN+rVV10": [0.0, -0.012, 0.25, 0.469, -0.01, 0.313, -0.004, 0.001], "r²SCAN": [0.0, -0.013, 0.252, 0.482, -0.011, 0.326, -0.004, 0.001], "PBEsol": [0.0, -0.009, 0.238, 0.458, -0.007, 0.316, -0.003, 0.001], "LDA": [0.0, -0.014, 0.223, 0.481, -0.011, 0.352, -0.005, 0.002], "HSE06": [0.0, -0.02, 0.277, 0.556, -0.017, 0.391, -0.005, 0.003]}}, "in_r²SCAN+rVV10": {"clean_wall_energy_mJ_per_m2": 177, "single_domain": {"lattice_Å": {"a": 3.905, "c": 4.133}, "tensile_stress_GPa": {"a": 1.4, "c": 0.0}, "change_of_polarisation_as_the_wall_passes_by_Berry_phases_µC_per_cm2": 180.6}, "deep_in_A": {"Bi in place of Pb": {"distances_to_the_nearest_counter_ions_Å": [2.27, 2.27, 2.28, 2.28, 2.81, 2.81], "Bader_charge": 1.96}, "furthest_move_of_a_host_atom": "O, by 0.12 Å"}, "deep_in_B": {"Bi in place of Pb": {"distances_to_the_nearest_counter_ions_Å": [2.27, 2.27, 2.28, 2.28, 2.81, 2.81], "Bader_charge": 1.96}, "furthest_move_of_a_host_atom": "O, by 0.12 Å"}, "at_the_lowest_of_the_wall's_places": {"Bi in place of Pb": {"distances_to_the_nearest_counter_ions_Å": [2.25, 2.26, 2.28, 2.28, 2.8, 2.82], "Bader_charge": 1.96}, "furthest_move_of_a_host_atom": "Pb, by 0.15 Å"}}, "from_the_last_filled_level_to_the_first_empty_one_on_the_k-mesh_deep_in_A_deep_in_B_and_at_the_lowest_place_eV": {"r²SCAN+rVV10": [2.47, 2.47, 2.44], "HSE06": [3.36, 3.37, 3.32], "with_the_walls_and_no_defect": {"r²SCAN+rVV10": 2.45, "HSE06": 3.34}}, "structure_in_r²SCAN+rVV10": {"about": "The atoms within 3.9 Å of the defect at the lowest of the wall's places, in Å from it.", "atoms": ["Bi 0.000 0.000 0.000", "O 1.278 1.857 0.016", "O 1.308 -0.024 -1.840", "O 1.267 -1.898 0.022", "O 1.277 -0.014 1.894", "O -0.674 1.902 -1.939", "O -0.698 1.925 1.944", "O -0.681 -1.964 -1.935", "O -0.703 -1.958 1.947", "Ti 1.645 -1.969 -2.007", "Ti 1.654 1.977 1.999", "Ti 1.657 -1.992 1.998", "Ti 1.641 2.010 -1.995", "O -2.764 -0.023 -1.940", "O -2.798 1.926 0.012", "O -2.800 -0.015 1.962", "O -2.797 -1.977 0.011", "Ti -2.475 -1.906 -1.936", "Ti -2.464 1.939 1.957", "Ti -2.471 -1.953 1.961", "Ti -2.472 1.981 -1.938", "Pb -0.284 -3.882 0.003"]}, "notes_on_the_results": {"doubts": ["Band 1 didn't converge, so no barrier that rests on it is given."]}, "run_times": ["r²SCAN+rVV10 relaxation of the unit cell in our DFT code, with starts or steps proposed by the learned potential PET-MAD, and its Berry phases, 2 runs (5 atoms): 31 to 37 s each on 8 vCPUs (AMD EPYC).", "r²SCAN+rVV10 relaxations and elastic bands of a clean wall in our DFT code, with starts or steps proposed by the learned potential PET-MAD (45 atoms): 1,074 s on 8 vCPUs (AMD EPYC).", "r²SCAN+rVV10 single points in our DFT code, with a search for lower electronic states (45 atoms): 263 s on 8 vCPUs (AMD EPYC).", "r²SCAN+rVV10 relaxations and elastic bands of the clean wall in the defect's cell, in our DFT code, with starts or steps proposed by the learned potential PET-MAD (180 atoms): 1,959 s on 16 vCPUs (AMD EPYC).", "r²SCAN+rVV10 relaxations of the defect with the wall at one place, in our DFT code, with starts or steps proposed by the learned potential PET-MAD, 6 runs (180 atoms): 323 to 437 s each on 16 vCPUs (AMD EPYC).", "r²SCAN+rVV10 relaxations in our DFT code, where the defect's forms at the wall's places differed, from each other's: 12 s on 16 vCPUs (Intel Xeon).", "r²SCAN+rVV10 elastic bands of one step of the wall, in our DFT code, with starts or steps proposed by the learned potential PET-MAD, 3 runs (180 atoms): 1,310 to 3,988 s each on 16 vCPUs (AMD EPYC, Intel Xeon).", "r²SCAN+rVV10 elastic band in our DFT code, repeated with more images, with starts or steps proposed by the learned potential PET-MAD (180 atoms): 3,272 s on 16 vCPUs (AMD EPYC).", "r²SCAN+rVV10 single points in our DFT code, with a search for lower electronic states, 2 runs (180 atoms): 2,057 to 4,376 s each on 16 vCPUs (AMD EPYC, Intel Xeon Platinum 8488C).", "r²SCAN single points in our DFT code, with a search for lower electronic states, 2 runs (180 atoms): 1,977 to 2,949 s each on 16 vCPUs (AMD EPYC, Intel Xeon 6975P-C).", "PBEsol single points in our DFT code, with a search for lower electronic states, 2 runs (180 atoms): 1,088 to 1,201 s each on 16 vCPUs (Intel Xeon, Intel Xeon 6975P-C).", "LDA single points in our DFT code, with a search for lower electronic states, 2 runs (180 atoms): 327 to 1,113 s each on 16 vCPUs (AMD EPYC, AMD EPYC 9755).", "HSE06 single points in our DFT code, with a search for lower electronic states, 2 runs (180 atoms): 246 to 435 s each on one H100."]}